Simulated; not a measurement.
{"formula": "InAl3As4", "space_group": "P-43m", "property": "a dopant's or impurity's charge states, levels and formation energy", "of": {"defect": "Pd on Al's site"}, "series": ["Guests on Al's site in InAl3As4 (P-43m)", "Pd on Al's site in different crystals"], "results": {"r²SCAN": {"method": {"name": "r²SCAN supercell at one k-point, searched from several starting structures in PBEsol, corrected for its size, and set against HSE06's band edges, with the energies of the states that are stable or nearly so from a larger supercell of 96 atoms", "program": "VASP 6.6.1 for the supercells and the alignment of the band edges, and our DFT code for the host's permittivities, gap in HSE06 and competing phases, with our own scripts for the search, the relaxations and the size correction", "known_error": "As it's run here, against 33 measured levels of 4d and 5d metals on a site (21 in Si or Ge), this method was 0.18 eV off on average, or 14% of the gap (35% at worst), and mostly too high, where guessing mid-gap is 26% off. Any that it didn't find in the gap (5) count as at its edge. That passed our mark. The tests of the method as it's run here weren't blind: the calculation, and our rules for which values count, were refined after results on those cases had been seen, though nothing was fitted to them. Localised holes have come out as much as 0.8 eV too deep, which for Zn in Ga₂O₃ was 108% of the measured depth. Formation energies were checked only for 8 interstitial 3d metals in Si, and were 0.43 eV (16%) from measured ones on average, and mostly too low.", "formation_energies": "They are VASP's, all raised by 0.01 eV, which is our DFT code's difference from it on single points at a charge of −1, each with its own elements. That is because VASP's PAW files here are lighter."}, "values": {"host_band_gap_in_HSE06_eV": 2.15, "stable_charges": [1, 0, -1, -2], "transition_levels": [{"charges": "+1/0", "above_valence_band_eV": 0.51, "below_conduction_band_eV": 1.64}, {"charges": "0/-1", "above_valence_band_eV": 0.92, "below_conduction_band_eV": 1.23}, {"charges": "-1/-2", "above_valence_band_eV": null, "below_conduction_band_eV": null}], "formation_energy_with_fermi_level_at_valence_band_top_eV": {"+2": 1.7, "+1": 1.65, "0": 2.17, "-1": 3.09, "-2": 4.69, "-3": 6.87}, "formation_energy_with_fermi_level_in_mid_gap_eV": 2.02, "growth_for_these_energies": {"favours_the_defect": "most", "chemical_potentials_from_elements_at_0_K_eV": {"Pd": -0.75, "Al": -1.11}, "in_equilibrium_with": ["the phases into which the crystal would decompose, in its place", "solid PdAs₂ from the Materials Project", "solid AlAs from the Materials Project", "solid PdAl from the Materials Project"]}, "unpaired_electrons": {"+1": 0, "0": 1, "-1": null, "-2": 1}, "capture_of_a_carrier": {"charge_before": 0, "captures": "electron", "zero_phonon_line_eV": 1.23, "relaxation_energy_eV": 0.18, "mean_phonon_energy_meV": 25, "huang_rhys_factor": 7.1, "classical_barrier_to_nonradiative_capture_eV": 1.54, "emission_peak_if_radiative_eV": 1.05, "emission_width_at_300_K_eV": 0.24}}, "bader_charges": {"method": "Bader's partition of r²SCAN's density in our DFT code, on VASP's structures and spins, in units of e. They are usually much smaller than formal charges.", "by_the_cell's_charge": {"+1": {"guest": -0.06, "atom_that_it_replaces": 2.09, "nearest_neighbours": [{"element": "As", "count": 4, "mean_charge": -1.13, "in_the_perfect_crystal": -1.78}]}, "0": {"guest": -0.06, "atom_that_it_replaces": 2.09, "nearest_neighbours": [{"element": "As", "count": 4, "mean_charge": -1.24, "in_the_perfect_crystal": -1.78}]}, "−1": {"guest": -0.07, "atom_that_it_replaces": 2.09, "nearest_neighbours": [{"element": "As", "count": 4, "mean_charge": -1.35, "in_the_perfect_crystal": -1.78}]}}}, "second_code": {"method": "Our DFT code repeated the stable states in r²SCAN as single points on VASP's structures and spins, with its own PAW files and its own energies of the elements. It then searched each for a lower electronic state, with the spin free and the atoms held. The structures, the band edges, any change in a larger supercell and any hydrogen-like estimate are taken from the first calculation, so those aren't checked. For a localised carrier only the closed shell at its structure was repeated, since its energy is taken from that.", "levels_above_valence_band": {"(+1/0)": {"VASP_eV": 0.51, "dft_eV": 0.51, "difference_as_percent_of_the_gap": 0.0}, "(0/−1)": {"VASP_eV": 0.92, "dft_eV": 0.92, "difference_as_percent_of_the_gap": -0.3}}, "formation_energy_from_the_elements_in_mid_gap": {"VASP_eV": 2.36, "dft_eV": 2.38, "difference_as_percent": 0.6}, "search_by_charge": {"+1": "It found no state more than 0.05 eV lower.", "0": "It found no state more than 0.05 eV lower.", "−1": "It found no state more than 0.05 eV lower."}}, "g0w0": {"method": "Our DFT code ran G₀W₀ from r²SCAN, without spin–orbit coupling, on the host's own cell, with a k-mesh of 3×3×3, and on the defect's closed shells, with the supercell's 48 sites and one k-point. A closed shell's quasiparticle gives the level with the atoms held, and our own code corrects that for the cell's size, taking its charge as a point. VASP's energy of the relaxation that follows is added where an electron leaves, and subtracted where one arrives. A level that takes several electrons at once is the mean of its steps. These levels weren't converged in the cell's size or checked against measurements, and a d or f level can depend strongly on the functional from which G₀W₀ starts.", "host's_gap_eV": 2.34, "levels": {"(+1/0)": {"r²SCAN's_level_as_percent_of_HSE06's_gap": 24, "G₀W₀'s_level_above_its_valence_band_eV": 0.55, "as_percent_of_its_gap": 24, "steps": [{"from_charge": 1, "to_charge": 0, "G₀W₀'s_level_with_the_atoms_held_eV": 0.62, "r²SCAN's_relaxation_energy_eV": 0.15, "change_in_a_larger_supercell_eV": 0.08}]}}}}, "HSE06": {"method": {"name": "HSE06 supercell at one k-point, with the atoms relaxed from where r²SCAN left them after a search in PBEsol, and corrected for its size, with r²SCAN's changes of energy in a larger supercell of 96 atoms", "program": "Our DFT code, after the semilocal runs in VASP 6.6.1, with our own scripts for the search, the relaxations and the size correction", "known_error": "As it's run here, against 33 measured levels of 4d and 5d metals on a site (21 in Si or Ge), this method was 0.12 eV off on average, or 10% of the gap (32% at worst), and mostly too high, where guessing mid-gap is 26% off. Any that it didn't find in the gap (6) count as at its edge. That passed our mark. The tests of the method as it's run here weren't blind: the calculation, and our rules for which values count, were refined after results on those cases had been seen, though nothing was fitted to them. It usually binds a localised hole less deeply than the study in r²SCAN does."}, "values": {"host_band_gap_eV": 2.15, "stable_charges": [1, 0, -1, -2], "transition_levels": [{"charges": "+1/0", "above_valence_band_eV": 0.42, "below_conduction_band_eV": 1.73}, {"charges": "0/-1", "above_valence_band_eV": 0.83, "below_conduction_band_eV": 1.32}, {"charges": "-1/-2", "above_valence_band_eV": 1.52, "below_conduction_band_eV": 0.63}], "capture_of_a_carrier": {"charge_before": 0, "captures": "electron", "zero_phonon_line_eV": 1.32, "relaxation_energy_eV": 0.19, "mean_phonon_energy_meV": 24, "huang_rhys_factor": 8.0, "classical_barrier_to_nonradiative_capture_eV": 1.64, "emission_peak_if_radiative_eV": 1.13, "emission_width_at_300_K_eV": 0.24}}}, "DD-RSH-CAM": {"method": {"name": "DD-RSH-CAM supercell at one k-point, with the atoms relaxed from where r²SCAN left them after a search in PBEsol, and corrected for its size, with r²SCAN's changes of energy in a larger supercell of 96 atoms", "program": "Our DFT code, after the semilocal runs in VASP 6.6.1, with our own scripts for the search, the relaxations and the size correction", "known_error": "As it's run here, against 31 measured levels of 4d and 5d metals on a site (21 in Si or Ge), this method was 0.17 eV off on average, or 13% of the gap (32% at worst), and mostly too high, where guessing mid-gap is 25% off. Any that it didn't find in the gap (6) count as at its edge. That passed our mark. It gave no value for 2 more. The tests of the method as it's run here weren't blind: the calculation, and our rules for which values count, were refined after results on those cases had been seen, though nothing was fitted to them. Localised holes have come out over 1 eV too deep, which for Li in MgO is over 150% of the measured depth."}, "values": {"host_band_gap_eV": 2.26, "stable_charges": [1, 0, -1, -2], "transition_levels": [{"charges": "+1/0", "above_valence_band_eV": 0.47, "below_conduction_band_eV": 1.79}, {"charges": "0/-1", "above_valence_band_eV": 0.84, "below_conduction_band_eV": 1.42}, {"charges": "-1/-2", "above_valence_band_eV": 1.57, "below_conduction_band_eV": 0.69}], "capture_of_a_carrier": {"charge_before": 0, "captures": "electron", "zero_phonon_line_eV": 1.42, "relaxation_energy_eV": 0.19, "mean_phonon_energy_meV": 24, "huang_rhys_factor": 8.0, "classical_barrier_to_nonradiative_capture_eV": 1.92, "emission_peak_if_radiative_eV": 1.22, "emission_width_at_300_K_eV": 0.24}}}}, "agreement": "The functionals r²SCAN, HSE06 and DD-RSH-CAM agree that this defect can turn positive (a donor level) or negative (an acceptor level), and that it is stable at a charge of +1, 0, −1 and −2. A level counts here however deep it is, and needn't dope the crystal. Of the levels that can be compared, (0/−1) differs most: r²SCAN, HSE06 and DD-RSH-CAM put it 43%, 39% and 37% of the way up their gaps, and differ by 6% of the gap. Levels that aren't settled in r²SCAN are left out of this comparison, and may differ more. These results aren't independent: the hybrids start from r²SCAN's structures and spins, or from each other's, and try no other charge, and r²SCAN takes HSE06's band edges.", "formation_energy_from_the_elements_in_mid_gap": {"about": "The guest comes from its element at 0 K, and any atom that it replaces returns to its own, so no compound limits their chemical potentials. The Fermi level is in the middle of HSE06's gap, and each method has its own lowest charge there. The elements have r²SCAN's structures and magnetic orders in each method, but for weak moments and moves worth under 0.05 eV, and any change that r²SCAN found in a larger supercell is added in each. Unless it's noted otherwise, the r²SCAN and rev-vdW-DF2 values are VASP's, shifted by our DFT code's difference from it on single points in r²SCAN. The HSE06 value comes from the same code and supercells as its levels, with no dispersion forces. The rev-vdW-DF2 value comes from single points in VASP on r²SCAN's structures and spins, at each charge within 0.5 eV of the lowest in r²SCAN. HSE06's and rev-vdW-DF2's formation energies haven't been checked against measurements. HSE06's value rests on elemental Pd, and a hybrid is poorly suited to a metal with partly filled d bands.", "r²SCAN": {"program": "VASP, shifted towards our DFT code", "charge": -1, "energy_eV": 2.38}, "HSE06": {"program": "our DFT code", "charge": -1, "energy_eV": 2.12, "by_charge_with_fermi_level_at_valence_band_top_eV": {"+1": 1.94, "0": 2.36, "−1": 3.19, "−2": 4.71}}, "rev-vdW-DF2": {"program": "VASP, shifted towards our DFT code", "charge": -1, "energy_eV": 2.25}, "agreement": {"on_the_sign": "they agree", "spread_eV": 0.26, "spread_as_percent_of_the_mean_size": 12}}, "explaining_quantities": {"about": "These are for the first supercell, and the charges that came out stable, except those whose energy is only an estimate. Each functional relaxes from the last one's structure, and stops once it's predicted to gain under 8 meV more (16 in r²SCAN, after its first step), so distances may be a few hundredths of an Å off its own minimum, or still the last one's. One k-point can split bonds that should be equal, by as much as 6% for a soft centre in a narrow gap, and so a splitting of that size doesn't show a real distortion. A guest's move off its site may be false too. Orbitals are Kohn–Sham ones at the supercell's one k-point, which misses the band edges, and count from that functional's own valence-band top with no correction for the cell's charge, so they aren't transition levels. The nearest atoms needn't all be bonded.", "host_band_edges_on_r²SCAN's_structure_with_the_mean_potentials_aligned": {"r²SCAN": {"valence_band_top_eV": 0.0, "conduction_band_bottom_eV": 1.87}, "HSE06": {"valence_band_top_eV": -0.21, "conduction_band_bottom_eV": 1.94}}, "host_static_permittivity_in_r²SCAN_principal_values": [11.2, 11.2, 11.2], "r²SCAN": {"moments_and_shares": "within VASP's atomic spheres", "nearest_atoms_of_the_replaced_atom_Å": {"As": [2.47, 2.47, 2.47, 2.47]}, "by_charge": {"+1": {"nearest_atoms_Å": {"As": [2.45, 2.46, 2.47, 2.47]}, "guest_off_its_site_Å": 0.08, "largest_move_of_a_host_atom_Å": 0.18, "the_cell's_moment_μB": 0, "highest_filled_orbital": {"eV": -0.14, "percent_on_the_guest": 28}, "lowest_empty_orbital": {"eV": 0.41, "percent_on_the_guest": 36}}, "0": {"nearest_atoms_Å": {"As": [2.45, 2.45, 2.5, 2.5]}, "guest_off_its_site_Å": 0.15, "largest_move_of_a_host_atom_Å": 0.19, "the_cell's_moment_μB": 1, "moment_on_the_guest_μB": 0.28, "highest_filled_orbital": {"eV": 0.29, "percent_on_the_guest": 36}, "lowest_empty_orbital": {"eV": 0.67, "percent_on_the_guest": 44}}, "-1": {"is_settled": false, "nearest_atoms_Å": {"As": [2.48, 2.48, 2.49, 2.49]}, "guest_off_its_site_Å": 0.05, "largest_move_of_a_host_atom_Å": 0.11, "the_cell's_moment_μB": 2, "moment_on_the_guest_μB": 0.65, "highest_filled_orbital": {"eV": 0.54, "percent_on_the_guest": 40}, "lowest_empty_orbital": {"eV": 1.05, "percent_on_the_guest": 50}}, "-2": {"nearest_atoms_Å": {"As": [2.47, 2.47, 2.48, 2.49]}, "guest_off_its_site_Å": 0.05, "largest_move_of_a_host_atom_Å": 0.12, "percent_of_the_trapped_carrier_on_the_guest": 59}}}, "HSE06": {"moments_and_shares": "Hirshfeld's and Voronoi's, in our DFT code", "nearest_atoms_of_the_replaced_atom_Å": {"As": [2.47, 2.47, 2.47, 2.47]}, "by_charge": {"+1": {"nearest_atoms_Å": {"As": [2.45, 2.45, 2.46, 2.46]}, "guest_off_its_site_Å": 0.08, "largest_move_of_a_host_atom_Å": 0.21, "the_cell's_moment_μB": 0, "highest_filled_orbital": {"eV": -0.25, "percent_on_the_guest": 11}, "lowest_empty_orbital": {"eV": 0.76, "percent_on_the_guest": 23}}, "0": {"nearest_atoms_Å": {"As": [2.44, 2.44, 2.49, 2.49]}, "guest_off_its_site_Å": 0.16, "largest_move_of_a_host_atom_Å": 0.21, "the_cell's_moment_μB": 1, "moment_on_the_guest_μB": 0.29, "highest_filled_orbital": {"eV": 0.19, "percent_on_the_guest": 18}, "lowest_empty_orbital": {"eV": 1.01, "percent_on_the_guest": 28}}, "-1": {"nearest_atoms_Å": {"As": [2.48, 2.48, 2.49, 2.49]}, "guest_off_its_site_Å": 0.05, "largest_move_of_a_host_atom_Å": 0.12, "the_cell's_moment_μB": 2, "moment_on_the_guest_μB": 0.72, "highest_filled_orbital": {"eV": 0.41, "percent_on_the_guest": 21}, "lowest_empty_orbital": {"eV": 1.45, "percent_on_the_guest": 33}}, "-2": {"nearest_atoms_Å": {"As": [2.47, 2.47, 2.48, 2.48]}, "guest_off_its_site_Å": 0.05, "largest_move_of_a_host_atom_Å": 0.13, "the_cell's_moment_μB": 1, "moment_on_the_guest_μB": 0.45, "highest_filled_orbital": {"eV": 0.84, "percent_on_the_guest": 30}, "lowest_empty_orbital": {"eV": 1.92, "percent_on_the_guest": 39}}}}, "DD-RSH-CAM": {"moments_and_shares": "Hirshfeld's and Voronoi's, in our DFT code", "nearest_atoms_of_the_replaced_atom_Å": {"As": [2.47, 2.47, 2.47, 2.47]}, "by_charge": {"+1": {"nearest_atoms_Å": {"As": [2.44, 2.45, 2.46, 2.46]}, "guest_off_its_site_Å": 0.09, "largest_move_of_a_host_atom_Å": 0.22, "the_cell's_moment_μB": 0, "highest_filled_orbital": {"eV": -0.28, "percent_on_the_guest": 9}, "lowest_empty_orbital": {"eV": 0.91, "percent_on_the_guest": 22}}, "0": {"nearest_atoms_Å": {"As": [2.44, 2.44, 2.49, 2.49]}, "guest_off_its_site_Å": 0.17, "largest_move_of_a_host_atom_Å": 0.22, "the_cell's_moment_μB": 1, "moment_on_the_guest_μB": 0.31, "highest_filled_orbital": {"eV": 0.15, "percent_on_the_guest": 15}, "lowest_empty_orbital": {"eV": 1.18, "percent_on_the_guest": 25}}, "-1": {"no_atom_moved_in_this_functional": true, "nearest_atoms_Å": {"As": [2.48, 2.48, 2.49, 2.49]}, "guest_off_its_site_Å": 0.05, "largest_move_of_a_host_atom_Å": 0.11, "the_cell's_moment_μB": 2, "moment_on_the_guest_μB": 0.78, "highest_filled_orbital": {"eV": 0.33, "percent_on_the_guest": 17}, "lowest_empty_orbital": {"eV": 1.66, "percent_on_the_guest": 34}}, "-2": {"nearest_atoms_Å": {"As": [2.48, 2.48, 2.49, 2.49]}, "guest_off_its_site_Å": 0.05, "largest_move_of_a_host_atom_Å": 0.13, "the_cell's_moment_μB": 1, "moment_on_the_guest_μB": 0.53, "highest_filled_orbital": {"eV": 0.75, "percent_on_the_guest": 26}, "lowest_empty_orbital": {"eV": 2.26, "percent_on_the_guest": 40}}}}}, "structure": {"host": {"relaxed_in": "r²SCAN", "relaxed_by": "our DFT code", "cell": {"a": 5.781}, "sites": [["In", "1a", 0, 0, 0], ["Al", "3c", 0, 0.5, 0.5], ["As", "4e", 0.2605, 0.2605, 0.2605]], "starting_structure": "an ordered model of a disordered alloy, made by putting other elements into a structure from the Materials Project or the Crystallography Open Database and relaxing it with the learned potential PET-OMat"}, "defect_in_r²SCAN": {"supercell_vectors_Å": [[-5.781, -5.781, 5.781], [-5.781, 5.781, 5.781], [-5.781, 0.0, -11.561]], "the_16_nearest_atoms_from_the_guest_by_charge_Å": {"+1": [["As", 1.66, -1.21, -1.34], ["As", -1.66, -1.21, 1.35], ["As", 1.61, 1.38, 1.27], ["As", -1.61, 1.39, -1.26], ["In", 0.05, -2.69, 2.77], ["In", -0.04, -2.69, -2.77], ["In", 0.03, 2.87, 2.79], ["In", -0.03, 2.87, -2.8], ["Al", -2.99, -2.8, -0.01], ["Al", 2.99, -2.8, 0.02], ["Al", -2.97, 0.04, -2.87], ["Al", 2.97, 0.03, 2.87], ["Al", 3.0, 0.13, -2.92], ["Al", -2.99, 0.13, 2.93], ["Al", 2.96, 2.99, -0.08], ["Al", -2.96, 2.99, 0.08]], "0": [["As", -1.65, -1.12, 1.43], ["As", 1.65, -1.12, -1.42], ["As", -1.56, 1.41, -1.34], ["As", 1.57, 1.41, 1.34], ["In", 0.02, -2.63, 2.81], ["In", -0.01, -2.63, -2.81], ["Al", -2.94, -2.69, 0.01], ["Al", 2.95, -2.69, 0.0], ["In", -0.03, 2.94, -2.82], ["In", 0.04, 2.94, 2.82], ["Al", -2.95, 0.13, -2.9], ["Al", 2.95, 0.13, 2.91], ["Al", -2.9, 2.99, 0.03], ["Al", 2.91, 2.99, -0.03], ["Al", -3.0, 0.17, 2.97], ["Al", 3.01, 0.17, -2.96]], "-1, not settled": [["As", 1.6, -1.31, -1.36], ["As", -1.6, -1.31, 1.37], ["As", -1.58, 1.4, -1.33], ["As", 1.58, 1.39, 1.33], ["In", 0.02, -2.78, -2.81], ["In", -0.01, -2.78, 2.82], ["In", 0.05, 2.87, 2.82], ["In", -0.03, 2.87, -2.82], ["Al", -2.94, -2.84, 0.04], ["Al", -2.92, 0.06, -2.87], ["Al", 2.95, -2.84, -0.03], ["Al", 2.93, 0.06, 2.88], ["Al", 2.95, 0.03, -2.89], ["Al", -2.94, 0.03, 2.89], ["Al", -2.92, 2.94, 0.01], ["Al", 2.92, 2.94, 0.0]], "-2": [["As", -1.57, 1.26, -1.43], ["As", 1.58, 1.25, 1.43], ["As", 1.54, -1.36, -1.39], ["As", -1.54, -1.37, 1.39], ["In", 0.05, 2.75, 2.85], ["In", -0.04, 2.75, -2.85], ["Al", -2.87, 2.78, -0.05], ["Al", 2.88, 2.77, 0.05], ["In", 0.07, -2.9, -2.85], ["In", -0.07, -2.9, 2.85], ["Al", -2.88, -2.9, 0.07], ["Al", 2.88, -2.9, -0.06], ["Al", 2.94, -0.13, -2.9], ["Al", -2.94, -0.13, 2.91], ["Al", -2.92, -0.03, -2.93], ["Al", 2.93, -0.03, 2.94]]}}}, "notes": {"on all the methods": ["Charges from +3 to −3 were calculated, in a supercell of 48 atoms whose images lie 10.0 Å apart. There, at one mean-value k-point, away from Γ, VASP relaxed 66 defect structures with PBEsol, and then, with r²SCAN, the best at each charge that the defect held. A relaxation stops, often at its first step in the second functional, once it is predicted to gain under 4 meV more in the first or 8 meV in the second (16 after its first step), and that gain is counted. One that runs out of steps may have up to 50 meV left. The size correction (after Kumagai and Oba) uses a static permittivity of 11.2. Of the structures in PBEsol, 40 began from random distortions, at charges of +2, +1, 0, −1, −2 and −3. Where PBEsol left other forms near the best there, the lowest few were relaxed in r²SCAN too. That stage found no clearly lower state that is counted.", "Only the nearest neighbours are listed, so longer bonds may be left out.", "Every value leaves out spin–orbit coupling, which in r²SCAN narrows the host's gap by 0.10 eV (5%).", "The host was relaxed with its symmetry kept. On a coarser k-mesh that both codes took, VASP's gap with the supercell's PAW files differs from our DFT code's in HSE06 by +0.001 eV (+0.0%), and in DD-RSH-CAM by +0.015 eV (+0.7%).", "DD-RSH-CAM's share of exact exchange comes from the electronic permittivity in r²SCAN, and wasn't made self-consistent. Fitted to the screening in the random-phase approximation on r²SCAN's bands, its inverse range is 1.19 Å⁻¹.", "The search can still miss a lower structure. In 91 settled defects of a random sample, twelve further random starting structures at each charge that they held lowered the least energy at some Fermi level by over 0.1 eV in 11, in r²SCAN's first supercell. The median of those falls was 0.4 eV (17% of the gap), and the largest 1.9 eV. Counting unstable charges too, 27 of 424 states fell by over 0.1 eV. This record's values include no such further random structures.", "To scale any error here, 0.1 eV is 4.6% of this crystal's gap in HSE06. The tests and other runs of ours that the methods' notes cite mostly used earlier builds of the programs."], "on r²SCAN": ["Aligned by the mean electrostatic potential, HSE06's valence-band top lies 0.21 eV below r²SCAN's, and its conduction-band bottom 0.07 eV above r²SCAN's, whose gap is 1.87 eV with the supercell's settings. Unless it is said below, a deep level stays put while those edges move, so its depth changes by that edge's shift.", "With r²SCAN, VASP also relaxed the states that are stable or nearly so in a larger supercell, of 96 atoms whose images lie 14.2 Å apart, and corrected them likewise. That changed their energies by −0.29 eV at +2, −0.09 eV at +1, −0.01 eV at 0, −0.02 eV at −1, +0.01 eV at −2, −0.01 eV at −2 with the hole trapped and −0.03 eV at −3. The results include those changes, while the structures and the relaxation that follows a capture are the first cell's. Any other charge takes the change of the nearest one that was repeated without a trapped carrier. Counting from the valence-band top, the first cell alone gave (+1/0) at 0.43 eV; (0/−1) at 0.93 eV; (−1/−2) unsettled at 1.59 eV.", "The level (−1/−2) isn't settled, since if the localised hole comes out too deep, it comes out too near the valence band. The crossing (−1/−3) doesn't depend on that, and lies 1.89 eV above the valence-band top.", "At a charge of −1, with two unpaired electrons and 51% of the atoms' spin on one Pd, it has 4 As at 2.49 Å, where Al had 4 As at 2.47 Å. At a charge of 0, with one unpaired electron and 44% of the atoms' spin on one Pd, it has 4 As at 2.45 to 2.50 Å, where Al had 4 As at 2.47 Å. At a charge of +1, it has 4 As at 2.46 Å, where Al had 4 As at 2.47 Å. At a charge of −3, it has 4 As at 2.45 Å, where Al had 4 As at 2.47 Å. At a charge of −2 the defect has the localised hole. 59% of its orbital is on one Pd. The Pd's 4 bonds to As, of 2.45 Å, lengthen by between 0.01 and 0.04 Å.", "These energies put the crystal 11 meV per atom above its competing phases of other formulas, which is within the functional's error, so it is taken as level with them, which narrows the chemical potentials' range or fixes them.", "At a charge of 0 the defect can capture an electron from the conduction-band bottom, which frees 1.23 eV. The atoms then move, by 2.9 amu^½ Å in mass-weighted distance, and give 0.18 eV to phonons, so the emission peaks at 1.05 eV. Of that relaxation, 0.04 eV is the correction for the cell's size, mostly for the ions' polarisation beyond it. The motion and its forces are only those within the cell. By the forces that set off that motion, the phonons' mean energy is 25 meV, and so the Huang–Rhys factor is 7.1. That makes the band 0.16 eV wide at half its height in the cold, and 0.24 eV at 300 K. The two states' parabolas cross 1.5 eV up, which is the classical barrier to capture without light. Any error in HSE06's gap passes into these energies. Stiff modes rule the phonons' mean energy, so the Huang–Rhys factor is a lower bound. This isn't the light of a transition within Pd's own d or f shells, which wasn't calculated. In our tests of an earlier version of this method in GaN, emission peaks were 0.15 to 0.9 eV too low, or 4 to 26% of its gap.", "Where Pd has a partly filled d or f shell, its levels are less sure, since r²SCAN misplaces such a shell. The spin isn't settled, since in the first supercell, with no unpaired electrons the charge of −1 lies only about 0.03 eV higher than with two.", "These numbers aren't settled, and are only for information. With the Fermi level at the valence-band top, the formation energy came out at 2.68 eV at a charge of +3. Counted from the valence-band top, the runs put the level (−1/−2) at 1.60 eV.", "In GaN, two holes that spread as far over their neighbours as this one still came out about 0.2 eV too deep, or 6% of its gap, in the larger supercell.", "The chemical potentials rest on energies at 0 K in r²SCAN, by our DFT code, of the elements, the host and any competing phases, each relaxed within its symmetry and searched for lower magnetic states in small cells. Those phases were picked from lists of known and predicted crystals by earlier calculations and learned potentials' estimates, so one may have been missed. Unmeasured cells that seem to be only the host with a little of the guest weren't counted."], "on HSE06": ["Our DFT code then relaxed the perfect cell and eleven of the defect's structures in HSE06, on the same lattice. The perfect cell's atoms moved by up to 0.01 Å, which gained 0.00 eV, and the defect's structures were given the same moves beforehand. The valence-band top and the gap of 2.15 eV are HSE06's by our DFT code for the crystal's own cell, whose atoms were relaxed likewise, but on a k-mesh and with its symmetry kept. That hardly changed the gap.", "At each structure's end our DFT code searched for a lower electronic state, with the net spin free. The atoms were held in that search, so it can miss a state that is lower only once they have moved. For the states that count it found none more than 0.03 eV lower.", "With r²SCAN, VASP also relaxed the states that are stable or nearly so in a larger supercell, of 96 atoms whose images lie 14.2 Å apart, and corrected them likewise. That changed their energies by −0.29 eV at +2, −0.09 eV at +1, −0.01 eV at 0, −0.02 eV at −1, −0.01 eV at −2 and −0.03 eV at −3. HSE06 wasn't run in that cell, and its energies at those charges are given the same changes. Any other charge takes the change of the nearest one that was repeated without a trapped carrier. Where its own hole is spread and not trapped, that state takes the change of the one without it.", "As the Fermi level rises through the gap, the defect's charge goes from +1 to 0, then −1, then −2. (+1/0) lies 0.42 eV above the valence-band top and 1.73 eV below the conduction-band bottom. (0/−1) lies 0.83 eV above the valence-band top and 1.32 eV below the conduction-band bottom. (−1/−2) lies 1.52 eV above the valence-band top and 0.63 eV below the conduction-band bottom.", "Counting from the valence-band top, the study from r²SCAN's energies, in the same gap, has (+1/0) at 0.51 eV; (0/−1) at 0.92 eV; (−1/−2) unsettled at 1.60 eV. That study's energy at a charge of −2 isn't plain r²SCAN's, whose self-interaction tends to spread a carrier. The trapped hole's energy is taken from its orbital, as calculated in the same structure without that carrier.", "At a charge of −1, with two unpaired electrons and 36% of the atoms' spin on one Pd, it has 4 As at 2.48 Å, where Al had 4 As at 2.47 Å. At a charge of 0, with one unpaired electron and 57% of the atoms' spin on one Pd and two As, it has 4 As at 2.44 to 2.49 Å, where Al had 4 As at 2.47 Å. At a charge of −2, with one unpaired electron and 45% of the atoms' spin on one Pd, it has 4 As at 2.48 Å, where Al had 4 As at 2.47 Å. At a charge of +1, it has 4 As at 2.46 Å, where Al had 4 As at 2.47 Å.", "The defect's own relaxation in HSE06 gained 0.01 eV at +3, 0.01 eV at +2, 0.01 eV at +1, 0.01 eV at 0, 0.01 eV at −1, 0.01 eV at −2 and 0.01 eV at −3. With self-interaction taken out, the study in r²SCAN traps a hole 2.18 eV from the valence-band top, at a charge of −2. Methods can differ by half an eV or more on such a carrier, even on one structure.", "At a charge of 0 the defect can capture an electron from the conduction-band bottom, which frees 1.32 eV. The atoms then move, by 3.1 amu^½ Å in mass-weighted distance, and give 0.19 eV to phonons, so the emission peaks at 1.13 eV. Of that relaxation, 0.04 eV is the correction for the cell's size, mostly for the ions' polarisation beyond it. The motion and its forces are only those within the cell. By the forces that set off that motion, the phonons' mean energy is 24 meV, and so the Huang–Rhys factor is 8.0. That makes the band 0.16 eV wide at half its height in the cold, and 0.24 eV at 300 K. The two states' parabolas cross 1.6 eV up, which is the classical barrier to capture without light. Any error in HSE06's gap passes into these energies. Stiff modes rule the phonons' mean energy, so the Huang–Rhys factor is a lower bound. This isn't the light of a transition within Pd's own d or f shells, which wasn't calculated. This hybrid's light, as it's calculated here, wasn't checked against measurement.", "Where Pd has a partly filled d or f shell, its levels are less sure, since its starting structures and spins come from semilocal functionals, and a hybrid too can misplace such a shell."], "on DD-RSH-CAM": ["Our DFT code then relaxed the perfect cell and eleven of the defect's structures in DD-RSH-CAM, on the same lattice. The perfect cell's atoms hardly moved. The valence-band top and the gap of 2.26 eV are DD-RSH-CAM's by our DFT code for the crystal's own cell, whose atoms were relaxed likewise, but on a k-mesh and with its symmetry kept. That hardly changed the gap. DD-RSH-CAM's share of exact exchange falls from 100% at short range to 11% at long range, which is the inverse of the crystal's electronic permittivity, and is half way between at 0.4 Å.", "At each structure's end our DFT code searched for a lower electronic state, with the net spin free. The atoms were held in that search, so it can miss a state that is lower only once they have moved. For the states that count it found none more than 0.03 eV lower.", "With r²SCAN, VASP also relaxed the states that are stable or nearly so in a larger supercell, of 96 atoms whose images lie 14.2 Å apart, and corrected them likewise. That changed their energies by −0.29 eV at +2, −0.09 eV at +1, −0.01 eV at 0, −0.02 eV at −1, −0.01 eV at −2 and −0.03 eV at −3. DD-RSH-CAM wasn't run in that cell, and its energies at those charges are given the same changes. Any other charge takes the change of the nearest one that was repeated without a trapped carrier. Where its own hole is spread and not trapped, that state takes the change of the one without it.", "As the Fermi level rises through the gap, the defect's charge goes from +1 to 0, then −1, then −2. (+1/0) lies 0.47 eV above the valence-band top and 1.79 eV below the conduction-band bottom. (0/−1) lies 0.84 eV above the valence-band top and 1.42 eV below the conduction-band bottom. (−1/−2) lies 1.57 eV above the valence-band top and 0.69 eV below the conduction-band bottom.", "Counting from the valence-band top, the study from r²SCAN's energies, in HSE06's gap of 2.2 eV, has (+1/0) at 0.51 eV; (0/−1) at 0.92 eV; (−1/−2) unsettled at 1.60 eV. That puts (+1/0) 1.64 eV and (0/−1) 1.23 eV below HSE06's conduction-band bottom. That study's energy at a charge of −2 isn't plain r²SCAN's, whose self-interaction tends to spread a carrier. The trapped hole's energy is taken from its orbital, as calculated in the same structure without that carrier.", "At a charge of −1, with two unpaired electrons and 39% of the atoms' spin on one Pd, it has 4 As at 2.49 Å, where Al had 4 As at 2.47 Å. At a charge of 0, with one unpaired electron and 59% of the atoms' spin on one Pd and two As, it has 4 As at 2.44 to 2.49 Å, where Al had 4 As at 2.47 Å. At a charge of −2, with one unpaired electron and 53% of the atoms' spin on one Pd, it has 4 As at 2.49 Å, where Al had 4 As at 2.47 Å. At a charge of +1, it has 4 As at 2.45 Å, where Al had 4 As at 2.47 Å.", "The defect's own relaxation in DD-RSH-CAM gained 0.01 eV at +3, 0.01 eV at +2, 0.01 eV at +1, 0.01 eV at 0, 0.00 eV at −1, 0.00 eV at −2 and 0.00 eV at −3. With self-interaction taken out, the study in r²SCAN traps a hole 2.18 eV from the valence-band top, at a charge of −2. Methods can differ by half an eV or more on such a carrier, even on one structure.", "At a charge of 0 the defect can capture an electron from the conduction-band bottom, which frees 1.42 eV. The atoms then move, by 3.3 amu^½ Å in mass-weighted distance, and give 0.19 eV to phonons, so the emission peaks at 1.22 eV. Of that relaxation, 0.04 eV is the correction for the cell's size, mostly for the ions' polarisation beyond it. The motion and its forces are only those within the cell. By the forces that set off that motion, the phonons' mean energy is 24 meV, and so the Huang–Rhys factor is 8.0. That makes the band 0.16 eV wide at half its height in the cold, and 0.24 eV at 300 K. The two states' parabolas cross 1.9 eV up, which is the classical barrier to capture without light. Any error in DD-RSH-CAM's gap passes into these energies. Stiff modes rule the phonons' mean energy, so the Huang–Rhys factor is a lower bound. This isn't the light of a transition within Pd's own d or f shells, which wasn't calculated. This hybrid's light, as it's calculated here, wasn't checked against measurement.", "Where Pd has a partly filled d or f shell, its levels are less sure, since its starting structures and spins come from semilocal functionals, and a hybrid too can misplace such a shell."]}, "run_times": ["HSE06 single point, with a search for lower states, in our DFT code, 2 runs (48 atoms): 190 to 270 s each on 8 vCPUs (AMD EPYC, Intel Xeon).", "HSE06 relaxation, with a search for lower states, in our DFT code, 12 runs (48 atoms): 118 to 2,485 s each on 8 vCPUs (AMD EPYC, Intel Xeon).", "HSE06 band edges of the host in our DFT code, 2 runs (8 atoms): 23 to 24 s each on 16 vCPUs (Intel Xeon).", "HSE06 relaxation of the host's own cell in our DFT code (8 atoms): 13 s on 8 vCPUs (AMD EPYC).", "DD-RSH-CAM single point, with a search for lower states, in our DFT code, 2 runs (48 atoms): 404 to 425 s each on 8 vCPUs (Intel Xeon).", "DD-RSH-CAM relaxation, with a search for lower states, in our DFT code, 12 runs (48 atoms): 200 to 1,633 s each on 8 vCPUs (AMD EPYC, Intel Xeon).", "DD-RSH-CAM band edges of the host in our DFT code, 2 runs (8 atoms): 14 to 15 s each on 16 vCPUs (AMD EPYC).", "DD-RSH-CAM relaxation of the host's own cell in our DFT code (8 atoms): 19 s on 8 vCPUs (AMD EPYC).", "HSE06 single point of a reference in our DFT code, 2 runs (1 atoms): 7 to 12 s each on 8 vCPUs (AMD EPYC).", "r²SCAN single point, with a search for lower states, in our DFT code, 5 runs (48 atoms): 37 to 125 s each on 8 vCPUs (AMD EPYC, Intel Xeon).", "r²SCAN single point of a reference in our DFT code, 2 runs (1 atoms): 2 to 3 s each on 8 vCPUs (AMD EPYC).", "G₀W₀ of the host in our DFT code (8 atoms): 47 s on 16 vCPUs (Intel Xeon).", "G₀W₀ of a doped supercell in our DFT code (48 atoms): 106 s on 16 vCPUs (Intel Xeon)."]}